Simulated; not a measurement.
{"material": "amorphous Zr₀.₆Si₀.₄O₂ on monolayer WSe₂", "family": "amorphous insulators on monolayer channels", "design": {"channel": "WSe2", "host": "Zr", "guest": "Si", "share": 0.4, "nitrogen": 0}, "what": "one periodic stack of amorphous Zr₀.₆Si₀.₄O₂ and monolayer WSe₂, with two interfaces", "formula": "W12Zr25H8O88Se24Si17", "method": "A stack is periodic, with one perfect trigonal prismatic sheet of 12 formula units between the two faces of a film of the insulator. The film was melted and quenched alone by the learned potential PET-MAD, with every mass set to 25 u, and four hydrogens on each face, which extra anions balance (two H₂O in an oxide). Restraints kept it within 21 Å, the anions apart, and each hydrogen on an anion near its face. That potential, with D3's dispersion, laid the sheet on the film and set the stack's height. Then r²SCAN+rVV10 relaxed its atoms for up to about eight steps at Γ, and r²SCAN at one other k-point lined up the sheet and the film's middle by the potentials at their atoms. The insulator's edges are medians over 6 cells of the glass alone, which PET-MAD quenched and r²SCAN relaxed. They are from PBE0 with 1/ε∞ of exact exchange, in one snapshot of PET-MAD's zero-point and 300 K vibrations. The sheet is cut from the 2H crystal, as r²SCAN+rVV10 relaxes that. Its edges are the free sheet's in HSE06, each moved as spin–orbit coupling moves r²SCAN's. The code is our DFT code, but for the crystal, the spin–orbit shifts and the glass's ε∞, which are VASP's.", "check_against_measurements": {"summary": "This method failed its check, against 20 barriers for holes by photoemission on MoS₂ and WS₂ of one or more layers. A change of insulator was 1.31 eV off (root mean square), where 0.5 was allowed and predicting no change gives 1.28. The values were 1.0 eV off, and the worst, one each of TiO₂ and ZnO, 2.5 eV. Three changes of channel on silica were 0.95 eV off, against 0.57. Six conduction edges by internal photoemission were from 0.4 eV too low to 1.4 eV too high. These figures are from before hydrogen was tethered to the anions in the melt. The channel's gap, which the barrier for electrons subtracts, is unchecked, as are the density, the permittivity and the bonds.", "properties": {}}, "caveats": ["The barriers rest on the dipoles of the film's faces, which the potential and the assumed amount of hydrogen set, and the standard errors leave that out. The potential feels no long-range field, and nothing keeps a film unpolarised. So a stack's barriers are for the film's middle, between faces whose own can differ by 2 eV. An insulator that is grown on a sheet may meet it quite differently, and its screening of the sheet's gap isn't included.", "A stack has a gap if r²SCAN gives it over 0.3 eV at its one k-point. The others are averaged in, and the mean is unsound if they are the majority.", "By our own rule, a cell is partly crystallised if its cations' strongest Bragg peak is over half a perfect crystal's. Glassy ones have 0.15 to 0.4 of it, and some lie between.", "The hybrid's gaps of these glasses can miss those of real films by about 2 eV either way. Silica's is 9.9 eV against a measured 8.9 (Afanas'ev and Stesmans, 2000).", "The quick quench leaves defects in some films, such as molecules of water, or silicon with under four anions."], "this_stack": {"electron_barrier_ev": 1.378, "hole_barrier_ev": 3.588, "r2scan_gap_at_one_k_point_ev": 2.305}, "mean_of_all_stacks": {"electron_barrier_ev": 1.179, "hole_barrier_ev": 3.785, "percent_with_a_gap": 100.0}, "partly_crystallised": false, "strongest_bragg_peak_of_the_cations": 0.281, "closest_pair_across_without_hydrogen": {"atoms": "Se–O", "angstrom": 3.16}, "hydrogens_on_no_anion": 0, "oxygens_with_two_or_more_hydrogens": 0, "silicons_with_under_four_anions": 0, "quench_ps": 14.1, "structure_from_learned_potential": {"lattice_angstrom": [[11.424, 0.0, 0.0], [-5.712, 9.894, 0.0], [0.0, 0.0, 27.441]], "sites_fractional": [["W", 0.1509, 0.6667, 0.066], ["Se", 0.817, 0.3309, 0.0056], ["Se", 0.8162, 0.3313, 0.1264], ["W", 0.3177, 0.9987, 0.066], ["Se", 0.9841, 0.6652, 0.0053], ["Se", 0.9839, 0.6664, 0.1259], ["W", 0.1511, 0.1648, 0.066], ["Se", 0.8174, 0.8319, 0.0054], ["Se", 0.818, 0.832, 0.1267], ["W", 0.3189, 0.4982, 0.0661], ["Se", 0.984, 0.1646, 0.0055], ["Se", 0.9842, 0.1647, 0.1268], ["W", 0.4844, 0.8323, 0.0663], ["Se", 0.1495, 0.4974, 0.0066], ["Se", 0.1514, 0.4987, 0.1257], ["W", 0.484, 0.3314, 0.0661], ["Se", 0.1514, 0.9988, 0.0051], ["Se", 0.1509, 0.9984, 0.1267], ["W", 0.6515, 0.6653, 0.0662], ["Se", 0.3177, 0.3318, 0.0053], ["Se", 0.3176, 0.3314, 0.1268], ["W", 0.8176, 0.9984, 0.0662], ["Se", 0.4853, 0.6658, 0.0059], ["Se", 0.4846, 0.6654, 0.1267], ["W", 0.6496, 0.1647, 0.0662], ["Se", 0.3182, 0.8318, 0.0054], ["Se", 0.3173, 0.832, 0.1267], ["W", 0.817, 0.4984, 0.0659], ["Se", 0.4842, 0.1651, 0.0053], ["Se", 0.4837, 0.1651, 0.127], ["W", 0.9845, 0.8327, 0.0657], ["Se", 0.6508, 0.4985, 0.0054], ["Se", 0.6509, 0.4982, 0.1268], ["W", 0.9825, 0.3298, 0.0663], ["Se", 0.6509, 0.9989, 0.006], ["Se", 0.6509, 0.9987, 0.1269], ["O", 0.3765, 0.3066, 0.5154], ["O", 0.9419, 0.98, 0.4967], ["Zr", 0.3403, 0.4042, 0.5878], ["Si", 0.9895, 0.3199, 0.3414], ["O", 0.1206, 0.8839, 0.4651], ["Zr", 0.1755, 0.0822, 0.3384], ["Zr", 0.7521, 0.9817, 0.8366], ["Zr", 0.2271, 0.8545, 0.5154], ["O", 0.6502, 0.0743, 0.8173], ["O", 0.0746, 0.0768, 0.2797], ["O", 0.7604, 0.7148, 0.664], ["Zr", 0.6527, 0.3681, 0.632], ["Si", 0.6215, 0.1571, 0.7763], ["O", 0.4631, 0.0886, 0.7624], ["Zr", 0.6087, 0.0251, 0.3357], ["O", 0.481, 0.9301, 0.2828], ["Si", 0.2949, 0.6141, 0.8505], ["O", 0.1139, 0.2414, 0.7524], ["O", 0.9729, 0.5512, 0.7641], ["Zr", 0.3918, 0.7352, 0.4237], ["O", 0.3494, 0.737, 0.6862], ["O", 0.8421, 0.4882, 0.6733], ["O", 0.3053, 0.6084, 0.9097], ["O", 0.3173, 0.748, 0.5451], ["O", 0.974, 0.6087, 0.4258], ["Zr", 0.5515, 0.3286, 0.3381], ["O", 0.3801, 0.9113, 0.4621], ["Zr", 0.5056, 0.7761, 0.5589], ["O", 0.1789, 0.5123, 0.7447], ["Zr", 0.9468, 0.8608, 0.4459], ["O", 0.0793, 0.5846, 0.626], ["Zr", 0.5671, 0.5843, 0.6769], ["O", 0.3175, 0.4963, 0.8275], ["O", 0.9532, 0.1198, 0.8379], ["O", 0.8279, 0.5268, 0.5866], ["Zr", 0.8019, 0.2674, 0.4228], ["O", 0.8201, 0.3685, 0.4809], ["O", 0.6362, 0.4593, 0.4971], ["Zr", 0.4973, 0.078, 0.5922], ["O", 0.8736, 0.0907, 0.5663], ["O", 0.9835, 0.9627, 0.6753], ["O", 0.5129, 0.9183, 0.619], ["Zr", 0.8611, 0.5406, 0.5119], ["O", 0.7009, 0.8389, 0.5367], ["O", 0.3129, 0.9968, 0.5644], ["O", 0.7015, 0.1667, 0.7243], ["Zr", 0.1991, 0.5384, 0.6692], ["O", 0.2161, 0.9376, 0.3262], ["O", 0.0048, 0.4265, 0.3866], ["Zr", 0.8966, 0.2426, 0.6061], ["O", 0.852, 0.1023, 0.6646], ["O", 0.499, 0.5961, 0.5499], ["O", 0.1458, 0.5825, 0.833], ["O", 0.9735, 0.3346, 0.7959], ["Si", 0.6416, 0.6576, 0.7946], ["O", 0.7152, 0.7805, 0.4333], ["O", 0.6184, 0.9132, 0.706], ["O", 0.9465, 0.5741, 0.3069], ["O", 0.4488, 0.8891, 0.3734], ["O", 0.2083, 0.6814, 0.3755], ["Si", 0.0661, 0.4962, 0.7848], ["Si", 0.0944, 0.5773, 0.4129], ["Zr", 0.8511, 0.5816, 0.3645], ["O", 0.9749, 0.5072, 0.2192], ["O", 0.4022, 0.3234, 0.7731], ["O", 0.2473, 0.1477, 0.6985], ["Zr", 0.3033, 0.8281, 0.3171], ["Si", 0.0446, 0.5445, 0.2727], ["O", 0.7293, 0.9157, 0.3287], ["O", 0.4825, 0.6791, 0.3745], ["O", 0.8489, 0.0753, 0.7575], ["O", 0.9919, 0.7495, 0.6401], ["Si", 0.9438, 0.5934, 0.6313], ["Si", 0.5207, 0.3054, 0.5098], ["O", 0.1935, 0.2339, 0.6113], ["O", 0.5242, 0.6027, 0.7509], ["O", 0.6584, 0.5507, 0.347], ["O", 0.7193, 0.2331, 0.6136], ["O", 0.5852, 0.5817, 0.8464], ["O", 0.0458, 0.0464, 0.3994], ["O", 0.4134, 0.7664, 0.8365], ["O", 0.5658, 0.0297, 0.5277], ["O", 0.0852, 0.2587, 0.3581], ["O", 0.5581, 0.1619, 0.3362], ["O", 0.5843, 0.3625, 0.2683], ["O", 0.906, 0.8779, 0.5868], ["Zr", 0.6728, 0.732, 0.3656], ["O", 0.9348, 0.1982, 0.4374], ["Si", 0.5227, 0.051, 0.4734], ["O", 0.4446, 0.5013, 0.4517], ["O", 0.195, 0.6722, 0.2719], ["O", 0.7098, 0.9182, 0.9043], ["O", 0.3419, 0.4645, 0.6835], ["Si", 0.9071, 0.8301, 0.6425], ["Zr", 0.1594, 0.543, 0.542], ["O", 0.6025, 0.4146, 0.7017], ["Zr", 0.0925, 0.1631, 0.6749], ["Si", 0.4998, 0.8251, 0.6668], ["O", 0.8849, 0.7712, 0.3739], ["O", 0.5555, 0.2721, 0.5628], ["Zr", 0.3162, 0.4262, 0.7601], ["Si", 0.9821, 0.1985, 0.7866], ["O", 0.7555, 0.6258, 0.7739], ["Zr", 0.7803, 0.4822, 0.7482], ["O", 0.2746, 0.5372, 0.6005], ["O", 0.3511, 0.2418, 0.3471], ["O", 0.8305, 0.6922, 0.4903], ["O", 0.9821, 0.3913, 0.5561], ["Si", 0.3158, 0.3807, 0.478], ["Zr", 0.4262, 0.2124, 0.7223], ["Si", 0.0596, 0.1927, 0.4145], ["O", 0.6349, 0.084, 0.4305], ["O", 0.5011, 0.185, 0.4729], ["O", 0.679, 0.3169, 0.7873], ["Zr", 0.6185, 0.6444, 0.49], ["O", 0.1915, 0.5847, 0.4578], ["O", 0.2034, 0.2739, 0.4418], ["O", 0.0446, 0.4076, 0.2926], ["O", 0.0614, 0.6587, 0.5268], ["O", 0.8299, 0.2078, 0.3444], ["O", 0.7059, 0.8174, 0.8012], ["O", 0.4971, 0.7499, 0.4818], ["O", 0.2409, 0.4193, 0.52], ["O", 0.4925, 0.1826, 0.6529], ["O", 0.5363, 0.7221, 0.6369], ["Si", 0.7543, 0.0625, 0.7102], ["O", 0.5253, 0.4513, 0.6194], ["Si", 0.8593, 0.9519, 0.5468], ["O", 0.7293, 0.3843, 0.3846], ["O", 0.0563, 0.3361, 0.6573], ["H", 0.0732, 0.147, 0.261], ["H", 0.0297, 0.4966, 0.1948], ["H", 0.6168, 0.4451, 0.2505], ["H", 0.824, 0.9711, 0.3207], ["H", 0.3956, 0.8167, 0.8125], ["H", 0.2654, 0.5178, 0.9221], ["H", 0.4879, 0.5271, 0.8491], ["H", 0.6379, 0.8308, 0.914]]}, "structure_after_r2scan": {"lattice_angstrom": [[11.424, 0.0, 0.0], [-5.712, 9.894, 0.0], [0.0, 0.0, 27.441]], "sites_fractional": [["W", 0.1498, 0.6758, 0.0662], ["Se", 0.8155, 0.3401, 0.0053], ["Se", 0.8148, 0.3396, 0.1269], ["W", 0.3166, 0.0073, 0.0665], ["Se", 0.983, 0.6746, 0.0052], ["Se", 0.983, 0.6756, 0.1269], ["W", 0.1498, 0.1747, 0.0662], ["Se", 0.8161, 0.8407, 0.0055], ["Se", 0.817, 0.8413, 0.1275], ["W", 0.3182, 0.5075, 0.0664], ["Se", 0.9822, 0.1731, 0.0052], ["Se", 0.9828, 0.1737, 0.1273], ["W", 0.4827, 0.8406, 0.0667], ["Se", 0.1491, 0.5068, 0.0064], ["Se", 0.1502, 0.5074, 0.1261], ["W", 0.4828, 0.3404, 0.0665], ["Se", 0.1501, 0.0079, 0.0055], ["Se", 0.1496, 0.0078, 0.1271], ["W", 0.6505, 0.6745, 0.0668], ["Se", 0.3169, 0.3409, 0.0053], ["Se", 0.3165, 0.3405, 0.1274], ["W", 0.8161, 0.0072, 0.0664], ["Se", 0.485, 0.6749, 0.0059], ["Se", 0.4836, 0.6742, 0.1276], ["W", 0.6488, 0.1737, 0.0664], ["Se", 0.317, 0.8413, 0.0054], ["Se", 0.316, 0.8408, 0.1276], ["W", 0.8169, 0.5077, 0.0663], ["Se", 0.4827, 0.174, 0.0055], ["Se", 0.4827, 0.1739, 0.1275], ["W", 0.9828, 0.8411, 0.0662], ["Se", 0.6498, 0.5077, 0.0057], ["Se", 0.6502, 0.507, 0.1274], ["W", 0.9812, 0.3388, 0.0662], ["Se", 0.6491, 0.0075, 0.0058], ["Se", 0.6494, 0.0074, 0.1275], ["O", 0.3772, 0.3033, 0.514], ["O", 0.9428, 0.9794, 0.4967], ["Zr", 0.3392, 0.3998, 0.5868], ["Si", 0.9906, 0.3206, 0.3413], ["O", 0.1191, 0.8808, 0.4656], ["Zr", 0.1758, 0.083, 0.3371], ["Zr", 0.7504, 0.9775, 0.8374], ["Zr", 0.2263, 0.8501, 0.5152], ["O", 0.6536, 0.075, 0.817], ["O", 0.0657, 0.0645, 0.2801], ["O", 0.7602, 0.714, 0.6641], ["Zr", 0.6525, 0.3681, 0.6312], ["Si", 0.6216, 0.1528, 0.7752], ["O", 0.4629, 0.0817, 0.7609], ["Zr", 0.6104, 0.0261, 0.3354], ["O", 0.4803, 0.9426, 0.2829], ["Si", 0.2983, 0.6214, 0.8472], ["O", 0.1159, 0.238, 0.754], ["O", 0.9704, 0.5433, 0.7628], ["Zr", 0.3932, 0.7296, 0.4234], ["O", 0.3474, 0.7327, 0.6868], ["O", 0.8394, 0.4882, 0.6724], ["O", 0.3221, 0.6433, 0.9055], ["O", 0.3163, 0.7425, 0.5458], ["O", 0.9751, 0.6071, 0.4275], ["Zr", 0.5561, 0.3263, 0.3382], ["O", 0.3795, 0.9075, 0.4624], ["Zr", 0.5082, 0.7817, 0.5588], ["O", 0.1775, 0.5059, 0.7452], ["Zr", 0.9466, 0.8602, 0.4457], ["O", 0.0774, 0.5804, 0.627], ["Zr", 0.5661, 0.5827, 0.6769], ["O", 0.3191, 0.4981, 0.828], ["O", 0.9514, 0.1136, 0.8384], ["O", 0.8289, 0.525, 0.5854], ["Zr", 0.7977, 0.2613, 0.4228], ["O", 0.8196, 0.3655, 0.4804], ["O", 0.6362, 0.4563, 0.4967], ["Zr", 0.4942, 0.0755, 0.5937], ["O", 0.8704, 0.0904, 0.5652], ["O", 0.9858, 0.9604, 0.6766], ["O", 0.5096, 0.9165, 0.6205], ["Zr", 0.8624, 0.54, 0.5101], ["O", 0.7023, 0.8368, 0.5364], ["O", 0.312, 0.9928, 0.5644], ["O", 0.704, 0.1641, 0.7237], ["Zr", 0.1983, 0.5344, 0.6699], ["O", 0.2172, 0.9376, 0.3289], ["O", 0.0063, 0.4256, 0.3872], ["Zr", 0.8955, 0.24, 0.6068], ["O", 0.8486, 0.0945, 0.6634], ["O", 0.4966, 0.5978, 0.5497], ["O", 0.1436, 0.5793, 0.8326], ["O", 0.9724, 0.3292, 0.7968], ["Si", 0.6441, 0.6572, 0.7948], ["O", 0.7131, 0.7759, 0.4326], ["O", 0.6174, 0.9092, 0.7069], ["O", 0.9498, 0.5757, 0.308], ["O", 0.4539, 0.8828, 0.3727], ["O", 0.2095, 0.6818, 0.3772], ["Si", 0.0642, 0.4902, 0.785], ["Si", 0.0951, 0.5753, 0.4138], ["Zr", 0.8537, 0.5817, 0.3654], ["O", 0.9729, 0.5087, 0.2203], ["O", 0.4025, 0.3203, 0.7749], ["O", 0.2524, 0.1524, 0.6984], ["Zr", 0.3045, 0.8294, 0.318], ["Si", 0.0466, 0.5462, 0.273], ["O", 0.7272, 0.9135, 0.3291], ["O", 0.4812, 0.6713, 0.3742], ["O", 0.8514, 0.0727, 0.7568], ["O", 0.9913, 0.7483, 0.6388], ["Si", 0.943, 0.5918, 0.6303], ["Si", 0.522, 0.3023, 0.5095], ["O", 0.1913, 0.2324, 0.6115], ["O", 0.5271, 0.6003, 0.751], ["O", 0.6595, 0.5469, 0.3478], ["O", 0.7187, 0.2325, 0.6136], ["O", 0.5859, 0.5826, 0.8465], ["O", 0.0475, 0.0459, 0.3992], ["O", 0.4134, 0.7623, 0.8228], ["O", 0.5619, 0.0195, 0.5301], ["O", 0.085, 0.2573, 0.3576], ["O", 0.5575, 0.1576, 0.3497], ["O", 0.6031, 0.3462, 0.27], ["O", 0.9065, 0.8811, 0.5878], ["Zr", 0.6713, 0.7276, 0.3646], ["O", 0.9354, 0.1973, 0.4369], ["Si", 0.5235, 0.0441, 0.4752], ["O", 0.4439, 0.5029, 0.4521], ["O", 0.1973, 0.6743, 0.2728], ["O", 0.6927, 0.9066, 0.9027], ["O", 0.3434, 0.4647, 0.6849], ["Si", 0.9074, 0.8297, 0.6429], ["Zr", 0.1591, 0.5379, 0.5419], ["O", 0.6012, 0.4147, 0.7013], ["Zr", 0.0936, 0.1611, 0.6761], ["Si", 0.4981, 0.822, 0.6676], ["O", 0.8853, 0.7704, 0.3742], ["O", 0.5533, 0.2691, 0.5631], ["Zr", 0.3181, 0.425, 0.7616], ["Si", 0.9821, 0.1936, 0.7874], ["O", 0.7581, 0.6234, 0.7753], ["Zr", 0.7793, 0.4801, 0.7475], ["O", 0.268, 0.526, 0.6011], ["O", 0.3538, 0.2419, 0.3419], ["O", 0.8301, 0.6914, 0.4902], ["O", 0.9824, 0.3881, 0.5566], ["Si", 0.3161, 0.3788, 0.4773], ["Zr", 0.4294, 0.2129, 0.7237], ["Si", 0.06, 0.1918, 0.4139], ["O", 0.6395, 0.0752, 0.4346], ["O", 0.5045, 0.1802, 0.474], ["O", 0.6729, 0.3124, 0.785], ["Zr", 0.6187, 0.6448, 0.4906], ["O", 0.1914, 0.5802, 0.4587], ["O", 0.2055, 0.2742, 0.4402], ["O", 0.0472, 0.4102, 0.2931], ["O", 0.0618, 0.6548, 0.5271], ["O", 0.8304, 0.2094, 0.3442], ["O", 0.7107, 0.8174, 0.7999], ["O", 0.5004, 0.7537, 0.4815], ["O", 0.24, 0.4141, 0.5197], ["O", 0.4939, 0.1829, 0.6535], ["O", 0.5345, 0.7203, 0.6368], ["Si", 0.7548, 0.058, 0.71], ["O", 0.5246, 0.4509, 0.6187], ["Si", 0.8596, 0.9522, 0.5468], ["O", 0.7333, 0.3866, 0.3859], ["O", 0.0537, 0.3314, 0.6592], ["H", 0.0708, 0.0867, 0.2462], ["H", 0.022, 0.4941, 0.1947], ["H", 0.6736, 0.3867, 0.246], ["H", 0.8206, 0.9678, 0.3189], ["H", 0.3896, 0.821, 0.8058], ["H", 0.2566, 0.5724, 0.9261], ["H", 0.4887, 0.5299, 0.8502], ["H", 0.6186, 0.8228, 0.9145]]}, "definitions": "The barrier for holes is the channel's valence edge less the insulator's, and that for electrons is the insulator's conduction edge less the channel's. By our own rule, the glass's valence edge passes over one filled level for every 20 anions, which in oxides usually puts it 0.2 to 0.7 eV under the highest, and with nitrogen can put it further. Its conduction edge passes over up to as many empty levels that are spread over fewer than ten atoms.", "run_times": ["r²SCAN and HSE06 on the channel in our DFT code, 2 runs (3 to 12 atoms): 24 to 45 s each on 16 vCPUs (AMD EPYC, Intel Xeon).", "melt, quench and vibrations of the glass with PET-MAD, 6 runs (105 atoms): 1,181 to 1,304 s each on 4 vCPUs (Intel Xeon).", "r²SCAN relaxation of the glass in our DFT code, 6 runs (105 atoms): 92 to 478 s each on 16 vCPUs (AMD EPYC, Intel Xeon).", "levels of the glass in our DFT code, once with HSE06 and twice with dielectric-dependent PBE0, 6 runs (105 atoms): 206 to 408 s each on 16 vCPUs (AMD EPYC, Intel Xeon).", "melt and quench of the film with PET-MAD, 16 runs (138 atoms): 1,453 to 2,209 s each on 4 vCPUs (AMD EPYC, Intel Xeon).", "relaxation of the sheet on the film with PET-MAD and D3, 16 runs (174 atoms): 451 to 683 s each on 4 vCPUs (AMD EPYC).", "r²SCAN+rVV10 relaxation of the stack in our DFT code, 16 runs (174 atoms): 61 to 238 s each on 16 vCPUs (AMD EPYC, Intel Xeon)."]}